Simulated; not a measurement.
{"material": "PbSnO₃/SrZr₀.₇₅Ti₀.₂₅O₃ on PbSnO₃(001)", "family": "junctions of perovskite oxides", "design": {"substrate": "PbSnO3", "face": "001", "first": "PbSnO3", "second": "SrZr0.75Ti0.25O3"}, "junction": "PbSnO₃/SrZr₀.₇₅Ti₀.₂₅O₃ on PbSnO₃(001)", "structure": "perovskite", "substrate": "PbSnO₃", "face": "(001)", "method": {"program": "dft", "version": "0.2.0 for most permittivities and relaxations of superlattices", "settings": "PAW at 520 eV. Each layer is relaxed in r²SCAN as a strained bulk crystal. Its band edges are those of a dielectric-dependent hybrid, which is PBE0 with its share of exact exchange set once to the inverse of the layer's electronic permittivity in r²SCAN. r²SCAN adds the shifts from a finer k-mesh and from spin–orbit coupling. The potentials at the atoms of an r²SCAN superlattice line up the two layers, whose middles are held while the interfaces relax, and the barriers are the mean of its two interfaces'."}, "check_against_measurements": {"summary": "The barrier for holes was compared with five measured junctions (Schafranek et al., 2011; Treske et al., 2015; Baniecki et al., 2017; Kim et al., 2019; Hoffmann et al., 2026), which are too few for a verdict. Two of the five are photoemission values that their authors think 0.3 and 0.4 eV too small, and two more junctions were left out since laboratories disagree. Its mean error was 0.58 eV in a value, more than the measured values' mean size of 0.34 eV, and 0.43 eV in a change between two junctions, which beats predicting no change (0.73 eV) only through one of the five. Two barriers calculated as 1.1 eV were measured as 0.16 and 0.30 eV, and one calculated as −0.54 eV as 0.15 eV. HSE06, which hadn't been chosen beforehand, did better on the same five, with 0.37 eV in a value and 0.16 eV in a change. The barrier for electrons did worse than predicting no change, with a mean error of 1.2 eV on six junctions, whose values were derived from valence offsets and gaps, or from tunnelling fits that their authors call underestimates (Kim et al., 2017 and 2019; Cho et al., 2021). Alloys and the gaps are unchecked.", "properties": {"barrier for holes": {"bar": "missed, with too few cases, an error in a change of 0.43 eV, against a bar of 0.35 and 0.73 for predicting no change, and an error in a value of 0.58 eV, against a bar of 0.17", "least_change_taken_as_resolved": "0.75 eV"}}, "failed": {"barrier for electrons": "an error in a change of 0.83 eV, against a bar of 0.13 and 0.27 for predicting no change"}}, "warnings": "An alloy is one small ordered cell, the interfaces are undoped, and the atoms don't vibrate. Whether a layer could be grown, or would relax its strain, separate or take another structure, is untested. Each bulk layer keeps a centre of inversion, so a ferroelectric is calculated unpolarised. The superlattice's free planes can polarise. In five junctions with a titanate, barring their moves in the plane changed the r²SCAN line-up by up to 0.05 eV. Relaxed in the DFT code's r²SCAN, eleven alloys' lattice constants lay from 0.1% below to 0.8% above the interpolated ones, so an alloy's strains can be out by that much. Two B cations in equal amounts are in rock-salt order, whose gap may be far from a random alloy's. The layers share an AO plane at one interface and a BO₂ plane at the other, and the barriers are the mean of the two. Those planes leave no charge even where the cations' valences differ, so any electron gas is left out.", "definitions": "The barrier for electrons is the second layer's conduction edge less the first's, and that for holes is the first's valence edge less the second's. Of the four methods, the last is the result, and the only one that the check against measurements speaks of. The substrate only sets the lattice in the plane. Strain is positive under tension, against a lattice that in an alloy is interpolated linearly between calculated ones.", "barriers_from_the_first_layer_into_the_second_eV": {"r²SCAN": {"electrons": 0.431, "holes": 0.483}, "HSE06": {"electrons": 0.694, "holes": 0.651}, "dielectric-dependent hybrid": {"electrons": 0.819, "holes": 0.852}, "that hybrid with spin–orbit coupling": {"electrons": 0.851, "holes": 0.839}}, "calculated_alignment": "straddling (type I)", "layers": [{"material": "PbSnO₃", "is_an_ordered_model_of_an_alloy": false, "strains_along_the_cell_vectors_in_the_plane_percent": [0.0, 0.0], "principal_strains_in_the_plane_percent": [0.0, 0.0], "strain_along_the_growth_percent": -0.24, "mean_bonds_A": {"Sn–O": 2.066}, "mean_B_O_B_angles_degrees": {"in the plane": 160.4, "across the plane": 159.3}, "electronic_permittivity_r2scan": 5.58, "share_of_exact_exchange": 0.179, "orbitals_of_the_edges_r2scan": {"valence": {"O 2p": 0.794, "Pb 6s": 0.194, "Pb 6p": 0.005}, "conduction": {"O 2s": 0.125, "O 2p": 0.263, "Sn 5s": 0.56, "Pb 6s": 0.045, "Pb 6p": 0.006}}, "gap_eV": {"r²SCAN": 2.191, "HSE06": 2.878, "dielectric-dependent hybrid": 3.022, "that hybrid with spin–orbit coupling": 3.003}, "structure_before_relaxing_A": {"symbols": ["O", "O", "O", "O", "O", "O", "O", "O", "O", "O", "O", "O", "Sn", "Sn", "Sn", "Sn", "Pb", "Pb", "Pb", "Pb"], "cell": [[5.759, 0.0, 0.0], [0.0, 5.759, 0.0], [0.0, 0.0, 8.144]], "positions": [[1.295775, 1.583725, -0.203611], [4.175275, 1.295775, 0.203611], [1.583725, 4.463225, -0.203611], [4.463225, 4.175275, 0.203611], [0.287934, 0.0, 2.036], [2.591566, 2.8795, 2.036], [1.295775, 1.583725, 4.275611], [4.175275, 1.295775, 3.868389], [1.583725, 4.463225, 4.275611], [4.463225, 4.175275, 3.868389], [-0.287934, 0.0, 6.108], [3.167434, 2.8795, 6.108], [0.0, 0.0, 0.0], [2.8795, 2.8795, 0.0], [0.0, 0.0, 4.072], [2.8795, 2.8795, 4.072], [2.8795, 0.0, 2.036], [0.0, 2.8795, 2.036], [2.8795, 0.0, 6.108], [0.0, 2.8795, 6.108]]}, "structure_after_relaxing_A": {"symbols": ["O", "O", "O", "O", "O", "O", "O", "O", "O", "O", "O", "O", "Sn", "Sn", "Sn", "Sn", "Pb", "Pb", "Pb", "Pb"], "cell": [[5.759, 0.0, 0.0], [0.0, 5.759, 0.0], [0.0, 0.0, 8.124748]], "positions": [[1.300225, 1.57681, 7.831419], [4.179725, 1.30269, 0.293329], [1.579275, 4.45631, 7.831419], [4.458775, 4.18219, 0.293329], [0.369822, 0.029134, 2.031187], [2.509678, 2.908634, 2.031187], [1.300225, 1.57681, 4.355703], [4.179725, 1.30269, 3.769045], [1.579275, 4.45631, 4.355703], [4.458775, 4.18219, 3.769045], [5.389178, -0.029134, 6.093561], [3.249322, 2.850366, 6.093561], [0.0, -0.0, 0.0], [2.8795, 2.8795, 0.0], [0.0, -0.0, 4.062374], [2.8795, 2.8795, 4.062374], [2.92934, -0.06949, 2.031187], [-0.04984, 2.81001, 2.031187], [2.82966, 0.06949, 6.093561], [0.04984, 2.94899, 6.093561]]}}, {"material": "SrZr₀.₇₅Ti₀.₂₅O₃", "is_an_ordered_model_of_an_alloy": true, "strains_along_the_cell_vectors_in_the_plane_percent": [0.33, 0.33], "principal_strains_in_the_plane_percent": [0.33, 0.33], "strain_along_the_growth_percent": -0.01, "mean_bonds_A": {"Zr–O": 2.094, "Ti–O": 1.991}, "mean_B_O_B_angles_degrees": {"in the plane": 159.6, "across the plane": 159.6}, "electronic_permittivity_r2scan": 4.54, "share_of_exact_exchange": 0.22, "orbitals_of_the_edges_r2scan": {"valence": {"O 2p": 0.988}, "conduction": {"O 2p": 0.02, "Zr 4d": 0.264, "Ti 3d": 0.712}}, "gap_eV": {"r²SCAN": 3.104, "HSE06": 4.223, "dielectric-dependent hybrid": 4.693, "that hybrid with spin–orbit coupling": 4.692}, "structure_before_relaxing_A": {"symbols": ["O", "O", "O", "O", "O", "O", "O", "O", "O", "O", "O", "O", "Zr", "Zr", "Zr", "Ti", "Sr", "Sr", "Sr", "Sr"], "cell": [[5.759, 0.0, 0.0], [0.0, 5.759, 0.0], [0.0, 0.0, 8.10192]], "positions": [[1.295775, 1.583725, -0.202538], [4.175275, 1.295775, 0.202538], [1.583725, 4.463225, -0.202538], [4.463225, 4.175275, 0.202538], [0.287965, 0.0, 2.02548], [2.591535, 2.8795, 2.02548], [1.295775, 1.583725, 4.253498], [4.175275, 1.295775, 3.848422], [1.583725, 4.463225, 4.253498], [4.463225, 4.175275, 3.848422], [-0.287965, 0.0, 6.07644], [3.167465, 2.8795, 6.07644], [0.0, 0.0, 0.0], [2.8795, 2.8795, 0.0], [0.0, 0.0, 4.05096], [2.8795, 2.8795, 4.05096], [2.8795, 0.0, 2.02548], [0.0, 2.8795, 2.02548], [2.8795, 0.0, 6.07644], [0.0, 2.8795, 6.07644]]}, "structure_after_relaxing_A": {"symbols": ["O", "O", "O", "O", "O", "O", "O", "O", "O", "O", "O", "O", "Zr", "Zr", "Zr", "Ti", "Sr", "Sr", "Sr", "Sr"], "cell": [[5.759, 0.0, 0.0], [0.0, 5.759, 0.0], [0.003909, -0.007152, 8.117384]], "positions": [[1.182873, 1.697483, 7.838946], [4.054277, 1.17798, 0.257016], [1.708632, 4.573869, 7.860368], [4.580036, 4.054365, 0.278438], [0.377693, 0.083974, 2.038677], [2.541458, 2.929593, 2.105426], [1.39751, 1.567486, 4.312689], [4.189961, 1.388076, 3.819129], [1.572947, 4.363772, 4.298255], [4.365399, 4.184362, 3.804695], [5.385216, -0.091126, 6.078707], [3.22145, 2.822255, 6.011958], [0.0, 0.0, 0.0], [2.8795, 2.8795, 0.0], [0.001954, -0.003576, 4.058692], [2.881454, 2.875924, 4.058692], [2.895535, -0.129452, 2.092428], [-0.012922, 2.765203, 2.095801], [2.867374, 0.1223, 6.024956], [0.016831, 2.986645, 6.021583]]}}], "superlattice": {"thicknesses_A": {"PbSnO₃": 22.3, "SrZr₀.₇₅Ti₀.₂₅O₃": 26.4}, "atoms_held": [1, 3, 6, 8, 11, 14, 17, 20, 23, 26, 29, 31, 34, 36, 39, 42, 45, 48, 51, 53, 56, 59, 63, 66, 70, 73, 76, 79, 82, 85, 89, 92, 95, 98, 102, 105, 108, 111, 115, 118], "structure_before_relaxing_A": {"symbols": ["O", "O", "O", "O", "O", "O", "O", "O", "O", "O", "O", "O", "O", "O", "O", "O", "O", "O", "O", "O", "O", "O", "O", "O", "O", "O", "O", "O", "O", "O", "O", "O", "O", "Sn", "Sn", "Sn", "Sn", "Sn", "Sn", "Sn", "Sn", "Sn", "Sn", "Sn", "Pb", "Pb", "Pb", "Pb", "Pb", "Pb", "Pb", "Pb", "Pb", "Pb", "Pb", "O", "O", "O", "O", "O", "O", "O", "O", "O", "O", "O", "O", "O", "O", "O", "O", "O", "O", "O", "O", "O", "O", "O", "O", "O", "O", "O", "O", "O", "O", "O", "O", "O", "O", "O", "O", "O", "O", "O", "Zr", "Zr", "Zr", "Zr", "Zr", "Zr", "Zr", "Zr", "Zr", "Zr", "Ti", "Ti", "Ti", "Sr", "Sr", "Sr", "Sr", "Sr", "Sr", "Sr", "Sr", "Sr", "Sr", "Sr", "Sr", "Sr"], "cell": [[5.759, 0.0, 0.0], [0.0, 5.759, 0.0], [0.012704, -0.023244, 48.724555]], "positions": [[1.312929, 1.553566, 48.431226], [1.300225, 1.57681, 7.831419], [1.300225, 1.57681, 15.956167], [4.179725, 1.30269, 8.418077], [4.179725, 1.30269, 16.542825], [1.591979, 4.433066, 48.431226], [1.579275, 4.45631, 7.831419], [1.579275, 4.45631, 15.956167], [4.458775, 4.18219, 8.418077], [4.458775, 4.18219, 16.542825], [0.369822, 0.029134, 2.031187], [0.369822, 0.029134, 10.155935], [0.369822, 0.029134, 18.280683], [2.509678, 2.908634, 2.031187], [2.509678, 2.908634, 10.155935], [2.509678, 2.908634, 18.280683], [1.300225, 1.57681, 4.355703], [1.300225, 1.57681, 12.480451], [1.300225, 1.57681, 20.605199], [4.179725, 1.30269, 3.769045], [4.179725, 1.30269, 11.893793], [4.179725, 1.30269, 20.018541], [1.579275, 4.45631, 4.355703], [1.579275, 4.45631, 12.480451], [1.579275, 4.45631, 20.605199], [4.458775, 4.18219, 3.769045], [4.458775, 4.18219, 11.893793], [4.458775, 4.18219, 20.018541], [5.389178, 5.729866, 6.093561], [5.389178, 5.729866, 14.218309], [3.249322, 2.850366, 6.093561], [3.249322, 2.850366, 14.218309], [3.249322, 2.850366, 22.343057], [0.0, 0.0, 0.0], [5.759, 0.0, 8.124748], [5.759, 0.0, 16.249496], [2.8795, 2.8795, 8.124748], [2.8795, 2.8795, 16.249496], [5.759, 0.0, 4.062374], [5.759, 0.0, 12.187122], [5.759, 0.0, 20.31187], [2.8795, 2.8795, 4.062374], [2.8795, 2.8795, 12.187122], [2.8795, 2.8795, 20.31187], [2.92934, 5.68951, 2.031187], [2.92934, 5.68951, 10.155935], [2.92934, 5.68951, 18.280683], [5.70916, 2.81001, 2.031187], [5.70916, 2.81001, 10.155935], [5.70916, 2.81001, 18.280683], [2.82966, 0.06949, 6.093561], [2.82966, 0.06949, 14.218309], [0.04984, 2.94899, 6.093561], [0.04984, 2.94899, 14.218309], [0.04984, 2.94899, 22.343057], [1.179941, 1.702847, 24.093965], [1.18385, 1.695695, 32.211349], [1.187759, 1.688543, 40.328733], [4.055254, 1.176192, 24.629419], [4.059163, 1.16904, 32.746803], [4.063072, 1.161888, 40.864187], [4.054277, 1.17798, 0.257016], [1.7057, 4.579233, 24.115387], [1.709609, 4.572081, 32.232771], [1.713518, 4.564929, 40.350155], [4.581013, 4.052577, 24.650841], [4.584922, 4.045425, 32.768225], [4.588831, 4.038273, 40.885609], [4.580036, 4.054365, 0.278438], [0.37867, 0.082186, 26.41108], [0.382579, 0.075034, 34.528464], [0.386488, 0.067882, 42.645848], [2.542435, 2.927805, 26.477829], [2.546344, 2.920653, 34.595213], [2.550253, 2.913501, 42.712597], [1.398487, 1.565698, 28.685092], [1.402396, 1.558546, 36.802476], [1.406305, 1.551394, 44.91986], [4.190938, 1.386288, 28.191532], [4.194847, 1.379136, 36.308916], [4.198756, 1.371984, 44.4263], [1.573924, 4.361984, 28.670658], [1.577833, 4.354832, 36.788042], [1.581742, 4.34768, 44.905426], [4.366376, 4.182574, 28.177098], [4.370285, 4.175422, 36.294482], [4.374194, 4.16827, 44.411866], [5.382284, 5.673238, 22.333726], [5.386193, 5.666086, 30.45111], [5.390102, 5.658934, 38.568494], [5.394011, 5.651782, 46.685878], [3.222427, 2.820467, 30.384361], [3.226336, 2.813315, 38.501745], [3.230245, 2.806163, 46.619129], [5.759977, -0.001788, 24.372403], [5.763886, -0.00894, 32.489787], [5.767795, -0.016092, 40.607171], [2.880477, 2.877712, 24.372403], [2.884386, 2.87056, 32.489787], [2.888295, 2.863408, 40.607171], [2.8795, 2.8795, 0.0], [5.761931, -0.005364, 28.431095], [5.76584, -0.012516, 36.548479], [5.769749, -0.019668, 44.665863], [2.882431, 2.874136, 28.431095], [2.88634, 2.866984, 36.548479], [2.890249, 2.859832, 44.665863], [2.896512, 5.62776, 26.464831], [2.900421, 5.620608, 34.582215], [2.90433, 5.613456, 42.699599], [5.747055, 2.763415, 26.468204], [5.750964, 2.756263, 34.585588], [5.754873, 2.749111, 42.702972], [2.864442, 0.127664, 22.279975], [2.868351, 0.120512, 30.397359], [2.87226, 0.11336, 38.514743], [2.876169, 0.106208, 46.632127], [0.017808, 2.984857, 30.393986], [0.021717, 2.977705, 38.51137], [0.025626, 2.970553, 46.628754]]}, "structure_after_relaxing_A": {"symbols": ["O", "O", "O", "O", "O", "O", "O", "O", "O", "O", "O", "O", "O", "O", "O", "O", "O", "O", "O", "O", "O", "O", "O", "O", "O", "O", "O", "O", "O", "O", "O", "O", "O", "Sn", "Sn", "Sn", "Sn", "Sn", "Sn", "Sn", "Sn", "Sn", "Sn", "Sn", "Pb", "Pb", "Pb", "Pb", "Pb", "Pb", "Pb", "Pb", "Pb", "Pb", "Pb", "O", "O", "O", "O", "O", "O", "O", "O", "O", "O", "O", "O", "O", "O", "O", "O", "O", "O", "O", "O", "O", "O", "O", "O", "O", "O", "O", "O", "O", "O", "O", "O", "O", "O", "O", "O", "O", "O", "O", "Zr", "Zr", "Zr", "Zr", "Zr", "Zr", "Zr", "Zr", "Zr", "Zr", "Ti", "Ti", "Ti", "Sr", "Sr", "Sr", "Sr", "Sr", "Sr", "Sr", "Sr", "Sr", "Sr", "Sr", "Sr", "Sr"], "cell": [[5.759, 0.0, 0.0], [0.0, 5.759, 0.0], [0.012704, -0.023244, 48.724555]], "positions": [[1.298494, 1.548264, 48.3806], [1.300225, 1.57681, 7.831419], [1.302953, 1.574732, 15.94992], [4.179725, 1.30269, 8.418077], [4.186414, 1.307983, 16.53979], [1.596318, 4.455566, 48.373127], [1.579275, 4.45631, 7.831419], [1.57416, 4.450407, 15.952356], [4.458775, 4.18219, 8.418077], [4.463248, 4.179523, 16.54091], [0.330336, -0.141097, 2.024739], [0.369822, 0.029134, 10.155935], [0.369213, 0.049893, 18.272387], [2.594779, 2.787571, 2.036211], [2.509678, 2.908634, 10.155935], [2.503168, 2.870936, 18.273943], [1.335206, 1.541109, 4.353911], [1.300225, 1.57681, 12.480451], [1.301389, 1.5757, 20.628156], [4.174183, 1.285715, 3.788592], [4.179725, 1.30269, 11.893793], [4.147029, 1.273171, 20.039591], [1.549384, 4.427279, 4.360899], [1.579275, 4.45631, 12.480451], [1.605605, 4.482938, 20.605298], [4.475971, 4.166921, 3.790777], [4.458775, 4.18219, 11.893793], [4.461666, 4.17788, 20.002538], [5.390125, 5.691923, 6.096413], [5.389178, 5.729866, 14.218309], [3.250318, 2.817675, 6.09449], [3.249322, 2.850366, 14.218309], [3.217268, 2.814705, 22.328381], [0.011248, 0.015482, -0.026917], [5.759, -0.0, 8.124748], [5.760788, -0.000907, 16.243782], [2.8795, 2.8795, 8.124748], [2.879775, 2.882545, 16.246215], [5.762807, 0.019467, 4.067975], [5.759, 0.0, 12.187122], [5.765571, -0.010551, 20.295315], [2.878798, 2.898328, 4.067606], [2.8795, 2.8795, 12.187122], [2.877592, 2.894364, 20.301979], [2.93217, 5.907777, 2.02226], [2.92934, 5.68951, 10.155935], [2.935575, 5.719711, 18.285429], [5.705553, 3.034582, 2.023033], [5.70916, 2.81001, 10.155935], [5.709574, 2.802364, 18.261514], [2.828298, 0.11514, 6.09327], [2.82966, 0.06949, 14.218309], [0.049911, 2.999291, 6.092937], [0.04984, 2.94899, 14.218309], [0.056329, 2.896599, 22.318941], [1.18336, 1.714854, 24.150151], [1.18385, 1.695695, 32.211349], [1.188082, 1.689319, 40.326241], [4.070557, 1.200043, 24.656388], [4.059163, 1.16904, 32.746803], [4.062101, 1.163991, 40.86235], [4.130964, 1.218357, 0.169323], [1.728503, 4.613199, 24.18092], [1.709609, 4.572081, 32.232771], [1.712853, 4.566787, 40.348671], [4.550649, 4.101784, 24.734551], [4.584922, 4.045425, 32.768225], [4.588518, 4.039441, 40.882935], [4.551224, 4.108165, 0.157043], [0.374796, 0.10593, 26.41305], [0.382579, 0.075034, 34.528464], [0.383726, 0.07566, 42.646222], [2.537647, 2.915269, 26.500593], [2.546344, 2.920653, 34.595213], [2.549159, 2.920956, 42.703302], [1.400939, 1.563601, 28.70083], [1.402396, 1.558546, 36.802476], [1.407978, 1.559131, 44.899789], [4.193665, 1.39044, 28.208584], [4.194847, 1.379136, 36.308916], [4.192426, 1.375779, 44.413686], [1.572011, 4.361645, 28.67532], [1.577833, 4.354832, 36.788042], [1.576714, 4.350231, 44.890092], [4.365079, 4.18409, 28.185794], [4.370285, 4.175422, 36.294482], [4.373455, 4.175562, 44.40935], [5.397281, 5.768446, 22.30765], [5.385552, 5.663498, 30.454108], [5.390102, 5.658934, 38.568494], [5.406691, 5.692655, 46.684598], [3.224005, 2.824936, 30.391656], [3.226336, 2.813315, 38.501745], [3.224138, 2.815904, 46.596764], [5.754258, -0.015582, 24.369643], [5.763886, -0.00894, 32.489787], [5.766685, -0.014866, 40.607801], [2.891059, 2.891464, 24.42351], [2.884386, 2.87056, 32.489787], [2.888213, 2.864813, 40.598712], [2.863056, 2.907337, -0.066246], [5.765793, -0.007149, 28.433411], [5.76584, -0.012516, 36.548479], [5.761341, -0.025177, 44.666992], [2.887222, 2.873081, 28.448113], [2.88634, 2.866984, 36.548479], [2.877424, 2.852256, 44.640661], [2.896767, 5.63898, 26.477813], [2.900421, 5.620608, 34.582215], [2.899549, 5.612784, 42.694829], [5.752188, 2.751995, 26.488909], [5.750964, 2.756263, 34.585588], [5.750881, 2.747681, 42.700514], [2.860932, 0.142636, 22.320724], [2.870709, 0.118248, 30.40134], [2.87226, 0.11336, 38.514743], [2.866956, 0.10063, 46.618132], [0.017982, 2.985025, 30.39878], [0.021717, 2.977705, 38.51137], [0.023009, 2.959031, 46.628341]]}}, "run_times": ["r²SCAN relaxation of a strained layer in the DFT code, 4 runs (20 atoms): 55 to 91 s each on 16 vCPUs (AMD EPYC, Intel Xeon).", "r²SCAN bands and permittivity of a strained layer in the DFT code, 2 runs (20 atoms): 135 to 142 s each on 16 vCPUs (AMD EPYC, Intel Xeon).", "r²SCAN, HSE06, dielectric-dependent hybrid and spin–orbit levels of a strained layer in the DFT code, 2 runs (20 atoms): 162 to 406 s each on 16 vCPUs (AMD EPYC, Intel Xeon).", "r²SCAN relaxation of the superlattice (120 atoms): 345 s on 16 vCPUs (Intel Xeon)."]}